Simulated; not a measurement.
{"formula": "Na2GeOS2", "space_group": "Cmc2_1", "property": "refractive index and optical absorption", "method": {"name": "r²SCAN by independent particles, moved to HSE06's gap, without excitons, local fields, phonons or spin–orbit coupling", "program": "dft", "known_error": "In our tests on 54 crystals with direct gaps over 1.2 eV, it missed the refractive index measured below the gap by 3% on average, while Abbe numbers were about a quarter too high, and absorption near the edge was often only half the measured."}, "notes": ["The onsets share the error of HSE06's gap. In our tests on 150 semiconductors to which it gave 1 to 4 eV, HSE06 missed the measured gap by 0.3 eV on average, and was up to about 1 eV too narrow in ionic ones.", "The remaining notes are on the crystal's structure and ground state.", "The gap in r²SCAN is typically 20 to 30% too narrow, by our tests."], "structure": {"cell": {"a": 13.389, "b": 6.821, "c": 5.472}, "sites": [["Na", "8b", 0.1478, 0.1954, 0], ["Ge", "4a", 0, 0.366, 0.4284], ["O", "4a", 0, 0.4026, 0.0933], ["S", "8b", 0.1404, 0.2233, 0.5029]], "relaxed_in": "r²SCAN", "starting_structure": "a calculated one, made by putting other elements into a structure from the Materials Project or the Crystallography Open Database and relaxing it with the learned potential PET-OMat"}, "values": {"refractive_index_at_long_wavelengths": 1.87, "electronic_permittivity": 3.5, "refractive_index_at_589_nm": 1.92, "refractive_index_at_589_nm_by_polarisation": {"along a": 2.06, "along b": 1.86, "along c": 1.83}, "birefringence_at_long_wavelengths": 0.199, "birefringence_at_589_nm": 0.228, "abbe_number": 23, "onset_of_direct_absorption_at_1_per_μm_eV": 4.17, "onset_above_band_gap_eV": 0.48, "onset_of_direct_absorption_at_10_per_μm_eV": 4.65, "direct_absorption_at_589_nm_per_μm": 0, "efficiency_of_an_ideal_solar_cell_0.5_μm_thick_by_direct_absorption_percent": 0.0}, "ground_state": {"method": "r²SCAN", "program": "dft", "energy_above_hull_meV_per_atom": 0, "magnetic_order": "none"}, "notes_on_the_results": {"notes": ["Every transition is moved up by 0.69 eV, which makes the least direct gap 4.09 eV, as in HSE06. The band gap in HSE06 is 3.68 eV, and without phonons nothing is absorbed between the two.", "The transition across r²SCAN's least direct gap, at Γ, is forbidden or nearly so: its Kane energy 2|p|²/m is under 0.01 eV. The first transition at that point whose mean Kane energy is 1 eV or more lies 0.08 eV higher.", "Some polarisation reaches 1 per μm at 4.11 eV, and at 4.27 eV all of them do, a spread of 0.16 eV. By axis, it is first reached at 4.27 eV along a, 4.11 eV along b and 4.20 eV along c.", "Up to 11 eV, the mean ε₂, smoothed by 0.1 eV, has peaks of 5.5 at 7.2 eV, 5.8 at 8.8 eV and 4.0 at 10.4 eV."]}, "run_times": {"this_property": ["HSE06 single point with band energies (12 atoms, 32 k-points, bands at 3 k-points): 18 s on 16 vCPUs (AMD EPYC).", "r²SCAN single point with independent-particle optics (12 atoms, 80 k-points, 98 bands, k·p interpolation between the k-points): 65 s on 4 vCPUs (Intel Xeon).", "r²SCAN single point with independent-particle optics (12 atoms, 80 k-points, 1 k-point for the optics, 23 empty bands): 28 s on 4 vCPUs (Intel Xeon).", "Together these used 11 vCPU-minutes."]}}